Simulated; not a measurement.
{"material": "amorphous Sc₁O₁.₂₉N₀.₁₄ on monolayer MoS₂", "family": "amorphous insulators on monolayer channels", "design": {"channel": "MoS2", "host": "Sc", "guest": null, "share": 0.2, "nitrogen": 0.1}, "what": "one periodic stack of amorphous Sc₁O₁.₂₉N₀.₁₄ and monolayer MoS₂, with two interfaces", "formula": "Mo12Sc49H8N7O67S24", "method": "A stack is periodic, with one perfect trigonal prismatic sheet of 12 formula units between the two faces of a film of the insulator. The film was melted and quenched alone by the learned potential PET-MAD, with every mass set to 25 u, and four hydrogens on each face, which extra anions balance (two H₂O in an oxide). Restraints kept it within 21 Å, the anions apart, and each hydrogen on an anion near its face. That potential, with D3's dispersion, laid the sheet on the film and set the stack's height. Then r²SCAN+rVV10 relaxed its atoms for up to about eight steps at Γ, and r²SCAN at one other k-point lined up the sheet and the film's middle by the potentials at their atoms. The insulator's edges are medians over 6 cells of the glass alone, which PET-MAD quenched and r²SCAN relaxed. They are from PBE0 with 1/ε∞ of exact exchange, in one snapshot of PET-MAD's zero-point and 300 K vibrations. The sheet is cut from the 2H crystal, as r²SCAN+rVV10 relaxes that. Its edges are the free sheet's in HSE06, each moved as spin–orbit coupling moves r²SCAN's. The code is our DFT code, but for the crystal, the spin–orbit shifts and the glass's ε∞, which are VASP's.", "check_against_measurements": {"summary": "This method failed its check, against 20 barriers for holes by photoemission on MoS₂ and WS₂ of one or more layers. A change of insulator was 1.31 eV off (root mean square), where 0.5 was allowed and predicting no change gives 1.28. The values were 1.0 eV off, and the worst, one each of TiO₂ and ZnO, 2.5 eV. Three changes of channel on silica were 0.95 eV off, against 0.57. Six conduction edges by internal photoemission were from 0.4 eV too low to 1.4 eV too high. These figures are from before hydrogen was tethered to the anions in the melt. The channel's gap, which the barrier for electrons subtracts, is unchecked, as are the density, the permittivity and the bonds.", "properties": {}}, "caveats": ["The barriers rest on the dipoles of the film's faces, which the potential and the assumed amount of hydrogen set, and the standard errors leave that out. The potential feels no long-range field, and nothing keeps a film unpolarised. So a stack's barriers are for the film's middle, between faces whose own can differ by 2 eV. An insulator that is grown on a sheet may meet it quite differently, and its screening of the sheet's gap isn't included.", "A stack has a gap if r²SCAN gives it over 0.3 eV at its one k-point. The others are averaged in, and the mean is unsound if they are the majority.", "By our own rule, a cell is partly crystallised if its cations' strongest Bragg peak is over half a perfect crystal's. Glassy ones have 0.15 to 0.4 of it, and some lie between.", "The hybrid's gaps of these glasses can miss those of real films by about 2 eV either way. Silica's is 9.9 eV against a measured 8.9 (Afanas'ev and Stesmans, 2000).", "The quick quench leaves defects in some films, such as molecules of water, or silicon with under four anions."], "this_stack": {"electron_barrier_ev": 3.066, "hole_barrier_ev": -0.1, "r2scan_gap_at_one_k_point_ev": 1.325}, "mean_of_all_stacks": {"electron_barrier_ev": 2.758, "hole_barrier_ev": 0.209, "percent_with_a_gap": 100.0}, "partly_crystallised": false, "strongest_bragg_peak_of_the_cations": 0.253, "closest_pair_across_without_hydrogen": {"atoms": "S–Sc", "angstrom": 2.77}, "hydrogens_on_no_anion": 0, "oxygens_with_two_or_more_hydrogens": 0, "quench_ps": 14.7, "structure_from_learned_potential": {"lattice_angstrom": [[11.0, 0.0, 0.0], [-5.5, 9.526, 0.0], [0.0, 0.0, 22.177]], "sites_fractional": [["Mo", 0.1735, 0.7196, 0.0539], ["S", 0.8393, 0.3867, 0.9851], ["S", 0.8405, 0.3868, 0.1254], ["Mo", 0.3416, 0.0523, 0.0553], ["S", 0.0063, 0.7191, 0.9838], ["S", 0.0073, 0.719, 0.1241], ["Mo", 0.1738, 0.2204, 0.0556], ["S", 0.8393, 0.8853, 0.9854], ["S", 0.8434, 0.8873, 0.1257], ["Mo", 0.3391, 0.5521, 0.0559], ["S", 0.0084, 0.2179, 0.986], ["S", 0.0061, 0.2202, 0.1257], ["Mo", 0.5063, 0.8867, 0.0546], ["S", 0.1743, 0.5519, 0.9845], ["S", 0.1721, 0.554, 0.125], ["Mo", 0.5071, 0.3866, 0.0569], ["S", 0.1763, 0.0546, 0.9861], ["S", 0.1736, 0.0535, 0.1239], ["Mo", 0.6748, 0.7193, 0.0567], ["S", 0.3419, 0.387, 0.9861], ["S", 0.3378, 0.3846, 0.1261], ["Mo", 0.8411, 0.0524, 0.0555], ["S", 0.5074, 0.7186, 0.9859], ["S", 0.5059, 0.7214, 0.1256], ["Mo", 0.6737, 0.2205, 0.0553], ["S", 0.3417, 0.8865, 0.9844], ["S", 0.3394, 0.8852, 0.1247], ["Mo", 0.8406, 0.5531, 0.055], ["S", 0.5067, 0.2217, 0.986], ["S", 0.5065, 0.2189, 0.1261], ["Mo", 0.0067, 0.8847, 0.0545], ["S", 0.6729, 0.5528, 0.9861], ["S", 0.6755, 0.5529, 0.1266], ["Mo", 0.0064, 0.386, 0.0551], ["S", 0.6755, 0.055, 0.985], ["S", 0.6736, 0.0523, 0.1245], ["O", 0.322, 0.1808, 0.6343], ["N", 0.0337, 0.8625, 0.7455], ["Sc", 0.7014, 0.1085, 0.8481], ["Sc", 0.5725, 0.4173, 0.3996], ["O", 0.5577, 0.7208, 0.5668], ["O", 0.3971, 0.3861, 0.351], ["O", 0.1042, 0.1762, 0.2514], ["O", 0.4167, 0.8582, 0.2663], ["Sc", 0.4073, 0.6735, 0.2503], ["O", 0.0989, 0.3714, 0.7709], ["O", 0.3835, 0.6859, 0.6592], ["Sc", 0.8005, 0.8035, 0.4449], ["Sc", 0.9535, 0.4347, 0.7889], ["O", 0.1071, 0.9811, 0.5551], ["N", 0.5243, 0.0482, 0.7446], ["Sc", 0.7308, 0.1094, 0.7163], ["Sc", 0.268, 0.3588, 0.2782], ["O", 0.92, 0.2759, 0.8646], ["Sc", 0.0943, 0.3006, 0.6784], ["O", 0.6025, 0.0838, 0.4827], ["O", 0.584, 0.4257, 0.8373], ["Sc", 0.5988, 0.2128, 0.5431], ["Sc", 0.4193, 0.0553, 0.4336], ["Sc", 0.2981, 0.9925, 0.5763], ["O", 0.684, 0.4555, 0.3157], ["O", 0.0198, 0.6876, 0.6063], ["Sc", 0.447, 0.386, 0.6552], ["Sc", 0.0995, 0.0308, 0.4119], ["O", 0.0354, 0.6083, 0.4883], ["O", 0.8498, 0.7337, 0.2793], ["Sc", 0.0961, 0.7387, 0.705], ["O", 0.2412, 0.2877, 0.8518], ["Sc", 0.9455, 0.1758, 0.3046], ["O", 0.0751, 0.5431, 0.7115], ["Sc", 0.6402, 0.6086, 0.2943], ["O", 0.9199, 0.3427, 0.2898], ["O", 0.334, 0.1647, 0.778], ["Sc", 0.7313, 0.2982, 0.3302], ["Sc", 0.5633, 0.9019, 0.5366], ["O", 0.0492, 0.0176, 0.8513], ["Sc", 0.2728, 0.8756, 0.3187], ["O", 0.1115, 0.4529, 0.5991], ["O", 0.5651, 0.2322, 0.3917], ["O", 0.6572, 0.4242, 0.4912], ["O", 0.4765, 0.54, 0.4518], ["Sc", 0.2225, 0.719, 0.4456], ["O", 0.6303, 0.9311, 0.6684], ["O", 0.5539, 0.8999, 0.8578], ["Sc", 0.0345, 0.185, 0.8167], ["Sc", 0.9487, 0.4785, 0.6373], ["N", 0.1552, 0.9229, 0.2518], ["O", 0.3615, 0.7248, 0.5097], ["Sc", 0.5787, 0.5519, 0.5299], ["O", 0.8486, 0.563, 0.6943], ["O", 0.6922, 0.7241, 0.7414], ["Sc", 0.3211, 0.5875, 0.5769], ["O", 0.2455, 0.8873, 0.4952], ["Sc", 0.475, 0.7171, 0.4093], ["N", 0.7995, 0.0267, 0.7873], ["Sc", 0.3928, 0.403, 0.7932], ["Sc", 0.0178, 0.8163, 0.8352], ["Sc", 0.2531, 0.1098, 0.8641], ["O", 0.9165, 0.2872, 0.4758], ["Sc", 0.9018, 0.6524, 0.3533], ["O", 0.715, 0.6403, 0.3882], ["O", 0.646, 0.8621, 0.4531], ["O", 0.4004, 0.8697, 0.3952], ["Sc", 0.0827, 0.4871, 0.3374], ["O", 0.5518, 0.7423, 0.3229], ["Sc", 0.2748, 0.3946, 0.4157], ["O", 0.8822, 0.4664, 0.3865], ["O", 0.0603, 0.1857, 0.5926], ["Sc", 0.2393, 0.2126, 0.5482], ["N", 0.8385, 0.8581, 0.6413], ["O", 0.7579, 0.1115, 0.3612], ["O", 0.1203, 0.3197, 0.3531], ["Sc", 0.6289, 0.9676, 0.2975], ["Sc", 0.9276, 0.2556, 0.5644], ["O", 0.2081, 0.2178, 0.461], ["Sc", 0.7438, 0.5726, 0.7695], ["O", 0.523, 0.1296, 0.8584], ["O", 0.9867, 0.8082, 0.4256], ["Sc", 0.9632, 0.9438, 0.2634], ["O", 0.4046, 0.165, 0.5202], ["Sc", 0.4309, 0.9017, 0.6806], ["O", 0.5543, 0.4039, 0.7316], ["O", 0.2646, 0.0198, 0.3754], ["O", 0.3145, 0.4201, 0.7037], ["Sc", 0.889, 0.9247, 0.7276], ["O", 0.2493, 0.9137, 0.6628], ["O", 0.7807, 0.7299, 0.8499], ["Sc", 0.7899, 0.0855, 0.4492], ["Sc", 0.5504, 0.2327, 0.7801], ["O", 0.2212, 0.909, 0.8574], ["O", 0.7594, 0.2809, 0.7778], ["O", 0.4681, 0.5289, 0.2411], ["Sc", 0.3997, 0.9253, 0.8208], ["O", 0.9697, 0.0059, 0.3472], ["O", 0.8057, 0.3564, 0.5702], ["O", 0.9316, 0.5987, 0.8139], ["O", 0.7795, 0.051, 0.5515], ["O", 0.1141, 0.693, 0.3467], ["O", 0.0672, 0.1278, 0.723], ["O", 0.6231, 0.5483, 0.6206], ["O", 0.926, 0.0064, 0.4686], ["O", 0.7991, 0.9947, 0.2564], ["O", 0.8941, 0.2624, 0.6645], ["O", 0.2882, 0.7757, 0.7539], ["Sc", 0.6168, 0.7504, 0.6542], ["Sc", 0.6377, 0.7964, 0.8173], ["N", 0.4271, 0.6094, 0.8074], ["Sc", 0.0325, 0.7791, 0.5158], ["O", 0.3699, 0.4249, 0.5689], ["Sc", 0.2096, 0.0579, 0.7094], ["O", 0.491, 0.0141, 0.5926], ["Sc", 0.8588, 0.4358, 0.4753], ["Sc", 0.8325, 0.6764, 0.624], ["O", 0.2574, 0.5723, 0.405], ["O", 0.8177, 0.7291, 0.528], ["N", 0.6244, 0.1503, 0.2588], ["O", 0.2254, 0.522, 0.2711], ["Sc", 0.2796, 0.5877, 0.7378], ["Sc", 0.919, 0.9782, 0.5663], ["H", 0.2266, 0.0197, 0.2356], ["H", 0.1389, 0.8557, 0.217], ["H", 0.5278, 0.1278, 0.2442], ["H", 0.6885, 0.189, 0.2224], ["H", 0.9584, 0.3119, 0.904], ["H", 0.3797, 0.6069, 0.8477], ["H", 0.7592, 0.6852, 0.8891], ["H", 0.6012, 0.433, 0.8802]]}, "structure_after_r2scan": {"lattice_angstrom": [[11.0, 0.0, 0.0], [-5.5, 9.526, 0.0], [0.0, 0.0, 22.177]], "sites_fractional": [["Mo", 0.2149, 0.7534, 0.0532], ["S", 0.8804, 0.42, 0.9844], ["S", 0.881, 0.4185, 0.1256], ["Mo", 0.3826, 0.0858, 0.0535], ["S", 0.0448, 0.7504, 0.9832], ["S", 0.0476, 0.7512, 0.1238], ["Mo", 0.2143, 0.2534, 0.0533], ["S", 0.8785, 0.9172, 0.9849], ["S", 0.8847, 0.9207, 0.126], ["Mo", 0.3807, 0.5847, 0.0549], ["S", 0.0478, 0.2521, 0.9843], ["S", 0.0482, 0.2535, 0.125], ["Mo", 0.5469, 0.9188, 0.0544], ["S", 0.215, 0.5853, 0.9835], ["S", 0.2143, 0.5876, 0.1247], ["Mo", 0.546, 0.4185, 0.0556], ["S", 0.2153, 0.0858, 0.984], ["S", 0.2153, 0.087, 0.1233], ["Mo", 0.7143, 0.7523, 0.057], ["S", 0.3822, 0.4205, 0.9836], ["S", 0.377, 0.4156, 0.1248], ["Mo", 0.8816, 0.0858, 0.0548], ["S", 0.5489, 0.7511, 0.9853], ["S", 0.5451, 0.7526, 0.1265], ["Mo", 0.7146, 0.2529, 0.0546], ["S", 0.3824, 0.919, 0.983], ["S", 0.3803, 0.9197, 0.1244], ["Mo", 0.8799, 0.5848, 0.055], ["S", 0.5492, 0.2551, 0.9843], ["S", 0.5469, 0.2514, 0.1252], ["Mo", 0.0471, 0.9179, 0.0538], ["S", 0.7127, 0.5859, 0.986], ["S", 0.7133, 0.5838, 0.1268], ["Mo", 0.0473, 0.4191, 0.0544], ["S", 0.7138, 0.0854, 0.9838], ["S", 0.7148, 0.0854, 0.1245], ["O", 0.3099, 0.1699, 0.6332], ["N", 0.0209, 0.8516, 0.7462], ["Sc", 0.6918, 0.0973, 0.8439], ["Sc", 0.5603, 0.4094, 0.4005], ["O", 0.5457, 0.7106, 0.5673], ["O", 0.3884, 0.3832, 0.3505], ["O", 0.0942, 0.1723, 0.2487], ["O", 0.405, 0.8514, 0.2657], ["Sc", 0.3954, 0.6673, 0.2513], ["O", 0.0921, 0.3635, 0.7728], ["O", 0.3722, 0.6767, 0.6598], ["Sc", 0.7862, 0.7913, 0.4464], ["Sc", 0.942, 0.4235, 0.7885], ["O", 0.0963, 0.9732, 0.5534], ["N", 0.5181, 0.0336, 0.7493], ["Sc", 0.7212, 0.0987, 0.7151], ["Sc", 0.2566, 0.3527, 0.279], ["O", 0.9073, 0.2594, 0.8647], ["Sc", 0.0839, 0.2923, 0.6785], ["O", 0.5902, 0.0736, 0.4831], ["O", 0.5748, 0.4159, 0.837], ["Sc", 0.5866, 0.2019, 0.5439], ["Sc", 0.4076, 0.0455, 0.4348], ["Sc", 0.2861, 0.9834, 0.577], ["O", 0.6733, 0.4482, 0.3158], ["O", 0.0094, 0.6796, 0.6064], ["Sc", 0.4347, 0.3751, 0.6553], ["Sc", 0.0856, 0.0207, 0.4136], ["O", 0.0226, 0.5982, 0.4882], ["O", 0.8386, 0.7273, 0.2801], ["Sc", 0.0846, 0.7289, 0.7056], ["O", 0.2402, 0.2775, 0.8532], ["Sc", 0.9351, 0.1691, 0.3039], ["O", 0.0637, 0.5317, 0.7115], ["Sc", 0.6287, 0.6015, 0.2955], ["O", 0.9071, 0.3342, 0.2892], ["O", 0.3222, 0.1568, 0.7733], ["Sc", 0.7176, 0.2896, 0.3306], ["Sc", 0.5532, 0.8929, 0.5381], ["O", 0.0462, 0.0098, 0.8521], ["Sc", 0.2619, 0.8692, 0.3197], ["O", 0.101, 0.4427, 0.5994], ["O", 0.5537, 0.2239, 0.3921], ["O", 0.645, 0.4154, 0.4913], ["O", 0.4626, 0.5296, 0.453], ["Sc", 0.2098, 0.7098, 0.446], ["O", 0.6187, 0.9218, 0.6676], ["O", 0.5472, 0.8945, 0.8612], ["Sc", 0.0308, 0.1753, 0.8175], ["Sc", 0.9387, 0.4704, 0.6364], ["N", 0.1509, 0.9266, 0.2519], ["O", 0.3511, 0.7141, 0.5084], ["Sc", 0.5658, 0.541, 0.5309], ["O", 0.8381, 0.5524, 0.6944], ["O", 0.6807, 0.7144, 0.7419], ["Sc", 0.3109, 0.5782, 0.5768], ["O", 0.2346, 0.8766, 0.4962], ["Sc", 0.4614, 0.7085, 0.4108], ["N", 0.7869, 0.015, 0.7877], ["Sc", 0.3843, 0.3961, 0.7932], ["Sc", 0.007, 0.8076, 0.8362], ["Sc", 0.2575, 0.0994, 0.8605], ["O", 0.9036, 0.2765, 0.476], ["Sc", 0.8897, 0.6433, 0.354], ["O", 0.7009, 0.6313, 0.3882], ["O", 0.6328, 0.8522, 0.4544], ["O", 0.3883, 0.8602, 0.3948], ["Sc", 0.0706, 0.4803, 0.3369], ["O", 0.5386, 0.7344, 0.3234], ["Sc", 0.2628, 0.3871, 0.4156], ["O", 0.8696, 0.4561, 0.3864], ["O", 0.0492, 0.1759, 0.5935], ["Sc", 0.2278, 0.2033, 0.5479], ["N", 0.828, 0.849, 0.6416], ["O", 0.7475, 0.1016, 0.3607], ["O", 0.1106, 0.3132, 0.3513], ["Sc", 0.6187, 0.9578, 0.298], ["Sc", 0.917, 0.2463, 0.5644], ["O", 0.1948, 0.2101, 0.4609], ["Sc", 0.7347, 0.5634, 0.7686], ["O", 0.4838, 0.1166, 0.8585], ["O", 0.972, 0.7975, 0.4261], ["Sc", 0.9522, 0.9361, 0.264], ["O", 0.3931, 0.1547, 0.5197], ["Sc", 0.4194, 0.8911, 0.682], ["O", 0.5455, 0.3947, 0.7312], ["O", 0.2512, 0.0088, 0.3777], ["O", 0.3046, 0.4117, 0.7043], ["Sc", 0.8765, 0.9137, 0.7278], ["O", 0.2387, 0.9046, 0.6636], ["O", 0.7719, 0.7245, 0.8507], ["Sc", 0.7765, 0.0747, 0.4493], ["Sc", 0.5366, 0.2216, 0.7796], ["O", 0.2082, 0.8918, 0.8599], ["O", 0.7463, 0.2696, 0.7787], ["O", 0.4585, 0.525, 0.2398], ["Sc", 0.3862, 0.9093, 0.8229], ["O", 0.9646, 0.0041, 0.3465], ["O", 0.7944, 0.3465, 0.5701], ["O", 0.9203, 0.5873, 0.8144], ["O", 0.7679, 0.0418, 0.5519], ["O", 0.1016, 0.6858, 0.3463], ["O", 0.0541, 0.1187, 0.7243], ["O", 0.6109, 0.5399, 0.6219], ["O", 0.9113, 0.9953, 0.4682], ["O", 0.7889, 0.9848, 0.2556], ["O", 0.8845, 0.2554, 0.6656], ["O", 0.2759, 0.7654, 0.7546], ["Sc", 0.6028, 0.7386, 0.6551], ["Sc", 0.6279, 0.788, 0.8177], ["N", 0.4181, 0.6033, 0.8078], ["Sc", 0.0207, 0.7689, 0.5167], ["O", 0.3586, 0.4153, 0.57], ["Sc", 0.194, 0.0475, 0.7075], ["O", 0.4804, 0.0067, 0.5937], ["Sc", 0.8459, 0.4252, 0.4754], ["Sc", 0.8206, 0.6666, 0.6238], ["O", 0.2435, 0.5626, 0.4045], ["O", 0.8058, 0.7192, 0.5291], ["N", 0.6129, 0.1385, 0.2578], ["O", 0.2131, 0.515, 0.2702], ["Sc", 0.267, 0.5774, 0.7383], ["Sc", 0.907, 0.9685, 0.5662], ["H", 0.2187, 0.0291, 0.2413], ["H", 0.1486, 0.871, 0.2148], ["H", 0.5177, 0.1112, 0.2401], ["H", 0.6844, 0.1875, 0.2244], ["H", 0.9449, 0.2985, 0.9037], ["H", 0.3707, 0.6033, 0.8478], ["H", 0.7457, 0.6698, 0.8875], ["H", 0.588, 0.4149, 0.8799]]}, "definitions": "The barrier for holes is the channel's valence edge less the insulator's, and that for electrons is the insulator's conduction edge less the channel's. By our own rule, the glass's valence edge passes over one filled level for every 20 anions, which in oxides usually puts it 0.2 to 0.7 eV under the highest, and with nitrogen can put it further. Its conduction edge passes over up to as many empty levels that are spread over fewer than ten atoms.", "run_times": ["r²SCAN and HSE06 on the channel in our DFT code, 2 runs (3 to 12 atoms): 8 to 30 s each on 16 vCPUs (AMD EPYC, Intel Xeon).", "melt, quench and vibrations of the glass with PET-MAD, 6 runs (107 atoms): 2,250 to 2,379 s each on 4 vCPUs (AMD EPYC).", "r²SCAN relaxation of the glass in our DFT code, 6 runs (107 atoms): 133 to 619 s each on 16 vCPUs (AMD EPYC, Intel Xeon).", "levels of the glass in our DFT code, once with HSE06 and twice with dielectric-dependent PBE0, 6 runs (107 atoms): 190 to 621 s each on 16 vCPUs (AMD EPYC, Intel Xeon).", "melt and quench of the film with PET-MAD, 16 runs (131 atoms): 972 to 2,315 s each on 4 vCPUs (AMD EPYC, Intel Xeon).", "relaxation of the sheet on the film with PET-MAD and D3, 16 runs (167 atoms): 292 to 710 s each on 4 vCPUs (AMD EPYC, Intel Xeon).", "r²SCAN+rVV10 relaxation of the stack in our DFT code, 16 runs (167 atoms): 60 to 296 s each on 16 vCPUs (AMD EPYC, Intel Xeon)."]}